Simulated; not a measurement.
{"material": "amorphous CaSiO₃ on GaN", "family": "amorphous insulators on GaN and silicon carbide", "design": {"channel": "GaN", "host": "Si", "guest": "Ca", "share": 0.5, "nitrogen": 0}, "what": "one periodic stack of amorphous CaSiO₃ and GaN(0001), with two interfaces", "formula": "Ca24Ga120H18N120O81Si24", "method": "Quenched from the melt with the learned potential PET-MAD, and partly relaxed in r²SCAN with the channel's inner planes held. The barriers use this stack's line-up, HSE06 edges for the channel, and dielectric-dependent PBE0 edges for the vibrating glass. The channel is two mirrored halves, whose backs are capped with hydrogen and face each other across a gap.", "check_against_measurements": {"summary": "Barriers for holes were compared with 18 photoemission values from three groups, mostly of simple oxides on GaN. A change of insulator within one group's values was 0.63 eV off, against 1.03 eV for predicting no change, but among the metal oxides alone it was hardly better than predicting no change. Barriers for electrons failed the same check (1.6 eV off, no better than no change), and oxynitrides, the interface's own dipole and the other properties are unchecked.", "properties": {"barrier for holes": {"bar": "missed, with an error in a change of 0.63 eV, where 0.5 was allowed and predicting no change gives 1.03", "least_change_taken_as_resolved": "0.65 eV"}}, "failed": {"barrier for electrons": "an error in a change of 1.63 eV, against a bar of 0.50 and 1.60 for predicting no change"}}, "known_limit": "Against 12 measured cases on GaN and SiC, ten of this method's conduction edges were within about 0.8 eV, as often high as low. MgO's was about 3 eV too low, and that of an oxide of Al and Ti 1.5 eV too high. So a change in the barrier for electrons between insulators was no better than predicting none.", "caveats": ["By our own rule, a cell is partly crystallised if its cations' strongest Bragg peak is over half a perfect crystal's. Glassy ones have 0.15 to 0.4 of it, and some lie between.", "The hybrid's gaps of these glasses can miss those of real films by about 2 eV either way. Silica's is 9.9 eV against a measured 8.9 (Afanas'ev and Stesmans, 2000), and MgO's barriers on GaN are 2.3 eV for holes and 0.1 for electrons, against a measured 1.2 and 2.8 (Supardan and colleagues, 2019)."], "against_photoemission": "This very pair wasn't compared. In the check's SiO₂ on GaN, the barrier for holes is within 0.1 eV of the median of 2 series of measurements (whose values span 1.2 eV). This design may miss by another amount.", "quench_ps": 13.8, "partly_crystallised": false, "strongest_bragg_peak_of_the_cations": 0.172, "barriers_ev": {"electrons": 2.788, "holes": 1.402}, "r2scan_gap_at_one_k_point_ev": 2.237, "largest_force_left_ev_angstrom": 0.566, "structure_from_learned_potential": {"lattice_angstrom": [[9.567, 5.524, 0.0], [-9.567, 5.524, 0.0], [0.0, 0.0, 48.578]], "sites_fractional": [["Ga", 0.0035, 0.5019, 0.5744], ["Ga", 0.1677, 0.8343, 0.5757], ["Ga", 0.0039, 0.0007, 0.5786], ["Ga", 0.1735, 0.3387, 0.5801], ["Ga", 0.3378, 0.6731, 0.5763], ["Ga", 0.3394, 0.175, 0.58], ["Ga", 0.4877, 0.4885, 0.5765], ["Ga", 0.667, 0.8309, 0.5772], ["Ga", 0.5038, 0.0043, 0.5756], ["Ga", 0.6723, 0.3412, 0.5812], ["Ga", 0.8342, 0.6691, 0.5804], ["Ga", 0.8354, 0.1681, 0.5753], ["N", 0.1706, 0.6702, 0.5637], ["N", 0.3361, 0.0045, 0.5646], ["N", 0.1696, 0.1709, 0.5662], ["N", 0.329, 0.5036, 0.5639], ["N", 0.5049, 0.8371, 0.5631], ["N", 0.5052, 0.3302, 0.5641], ["N", 0.6623, 0.6612, 0.5658], ["N", 0.8358, 0.9984, 0.5654], ["N", 0.6704, 0.1738, 0.5647], ["N", 0.8359, 0.5046, 0.5651], ["N", 0.9978, 0.8334, 0.5643], ["N", 0.0055, 0.3336, 0.5636], ["Ga", 0.1676, 0.6674, 0.5235], ["Ga", 0.3338, 0.0015, 0.5243], ["Ga", 0.1676, 0.1678, 0.5251], ["Ga", 0.3321, 0.4999, 0.524], ["Ga", 0.5008, 0.8337, 0.5235], ["Ga", 0.5009, 0.3318, 0.5244], ["Ga", 0.6663, 0.6654, 0.5249], ["Ga", 0.834, 0.9994, 0.5243], ["Ga", 0.6671, 0.1689, 0.5243], ["Ga", 0.8321, 0.5003, 0.5247], ["Ga", 0.9987, 0.8327, 0.5243], ["Ga", 0.0018, 0.3334, 0.5238], ["N", 0.0, 0.5, 0.5109], ["N", 0.1667, 0.8333, 0.5109], ["N", 0.0, 0.0, 0.5109], ["N", 0.1667, 0.3333, 0.5109], ["N", 0.3333, 0.6667, 0.5109], ["N", 0.3333, 0.1667, 0.5109], ["N", 0.5, 0.5, 0.5109], ["N", 0.6667, 0.8333, 0.5109], ["N", 0.5, 0.0, 0.5109], ["N", 0.6667, 0.3333, 0.5109], ["N", 0.8333, 0.6667, 0.5109], ["N", 0.8333, 0.1667, 0.5109], ["Ga", 0.0, 0.5, 0.4707], ["Ga", 0.1667, 0.8333, 0.4707], ["Ga", 0.0, 0.0, 0.4707], ["Ga", 0.1667, 0.3333, 0.4707], ["Ga", 0.3333, 0.6667, 0.4707], ["Ga", 0.3333, 0.1667, 0.4707], ["Ga", 0.5, 0.5, 0.4707], ["Ga", 0.6667, 0.8333, 0.4707], ["Ga", 0.5, 0.0, 0.4707], ["Ga", 0.6667, 0.3333, 0.4707], ["Ga", 0.8333, 0.6667, 0.4707], ["Ga", 0.8333, 0.1667, 0.4707], ["N", 0.1667, 0.6667, 0.4575], ["N", 0.3333, 1.0, 0.4575], ["N", 0.1667, 0.1667, 0.4575], ["N", 0.3333, 0.5, 0.4575], ["N", 0.5, 0.8333, 0.4575], ["N", 0.5, 0.3333, 0.4575], ["N", 0.6667, 0.6667, 0.4575], ["N", 0.8333, 1.0, 0.4575], ["N", 0.6667, 0.1667, 0.4575], ["N", 0.8333, 0.5, 0.4575], ["N", 0.0, 0.8333, 0.4575], ["N", 1.0, 0.3333, 0.4575], ["Ga", 0.1667, 0.6667, 0.4172], ["Ga", 0.3333, 1.0, 0.4172], ["Ga", 0.1667, 0.1667, 0.4172], ["Ga", 0.3333, 0.5, 0.4172], ["Ga", 0.5, 0.8333, 0.4172], ["Ga", 0.5, 0.3333, 0.4172], ["Ga", 0.6667, 0.6667, 0.4172], ["Ga", 0.8333, 1.0, 0.4172], ["Ga", 0.6667, 0.1667, 0.4172], ["Ga", 0.8333, 0.5, 0.4172], ["Ga", 0.0, 0.8333, 0.4172], ["Ga", 1.0, 0.3333, 0.4172], ["N", 0.0, 0.5, 0.404], ["N", 0.1667, 0.8333, 0.404], ["N", 0.0, 0.0, 0.404], ["N", 0.1667, 0.3333, 0.404], ["N", 0.3333, 0.6667, 0.404], ["N", 0.3333, 0.1667, 0.404], ["N", 0.5, 0.5, 0.404], ["N", 0.6667, 0.8333, 0.404], ["N", 0.5, 0.0, 0.404], ["N", 0.6667, 0.3333, 0.404], ["N", 0.8333, 0.6667, 0.404], ["N", 0.8333, 0.1667, 0.404], ["Ga", 0.0, 0.5, 0.3637], ["Ga", 0.1667, 0.8333, 0.3637], ["Ga", 0.0, 0.0, 0.3637], ["Ga", 0.1667, 0.3333, 0.3637], ["Ga", 0.3333, 0.6667, 0.3637], ["Ga", 0.3333, 0.1667, 0.3637], ["Ga", 0.5, 0.5, 0.3637], ["Ga", 0.6667, 0.8333, 0.3637], ["Ga", 0.5, 0.0, 0.3637], ["Ga", 0.6667, 0.3333, 0.3637], ["Ga", 0.8333, 0.6667, 0.3637], ["Ga", 0.8333, 0.1667, 0.3637], ["N", 0.1667, 0.6667, 0.3505], ["N", 0.3333, 1.0, 0.3505], ["N", 0.1667, 0.1667, 0.3505], ["N", 0.3333, 0.5, 0.3505], ["N", 0.5, 0.8333, 0.3505], ["N", 0.5, 0.3333, 0.3505], ["N", 0.6667, 0.6667, 0.3505], ["N", 0.8333, 1.0, 0.3505], ["N", 0.6667, 0.1667, 0.3505], ["N", 0.8333, 0.5, 0.3505], ["N", 0.0, 0.8333, 0.3505], ["N", 1.0, 0.3333, 0.3505], ["H", 0.3333, 1.0, 0.3296], ["H", 0.1667, 0.1667, 0.3296], ["H", 0.3333, 0.5, 0.3296], ["H", 0.5, 0.8333, 0.3296], ["H", 0.6667, 0.6667, 0.3296], ["H", 0.6667, 0.1667, 0.3296], ["H", 0.8333, 0.5, 0.3296], ["H", 0.0, 0.8333, 0.3296], ["H", 1.0, 0.3333, 0.3296], ["Ga", 0.0019, 0.5018, 0.0011], ["Ga", 0.1708, 0.8326, 0.9988], ["Ga", 0.9989, 0.9974, 0.0055], ["Ga", 0.1598, 0.3229, 0.9989], ["Ga", 0.3318, 0.6656, 0.9988], ["Ga", 0.328, 0.1628, 0.9979], ["Ga", 0.5049, 0.5073, 0.9977], ["Ga", 0.6633, 0.8351, 0.0031], ["Ga", 0.4979, 0.9987, 0.0004], ["Ga", 0.6679, 0.3362, 0.9987], ["Ga", 0.8313, 0.6657, 0.0027], ["Ga", 0.8342, 0.1751, 0.9983], ["N", 0.1674, 0.6663, 0.0137], ["N", 0.3332, 0.0019, 0.013], ["N", 0.1655, 0.1632, 0.0145], ["N", 0.3307, 0.4953, 0.0104], ["N", 0.4961, 0.8319, 0.0143], ["N", 0.4977, 0.3347, 0.0103], ["N", 0.6634, 0.6674, 0.0151], ["N", 0.8346, 0.006, 0.0124], ["N", 0.6647, 0.1668, 0.0127], ["N", 0.8333, 0.5006, 0.0141], ["N", 0.0041, 0.833, 0.0132], ["N", 0.0007, 0.3326, 0.0134], ["Ga", 0.167, 0.6666, 0.0534], ["Ga", 0.3333, 0.0005, 0.053], ["Ga", 0.1684, 0.1678, 0.0542], ["Ga", 0.3333, 0.4997, 0.0521], ["Ga", 0.4984, 0.8329, 0.0539], ["Ga", 0.4999, 0.3337, 0.052], ["Ga", 0.6653, 0.6657, 0.0543], ["Ga", 0.8329, 0.0018, 0.0539], ["Ga", 0.6663, 0.1668, 0.0529], ["Ga", 0.8333, 0.4992, 0.0538], ["Ga", 0.0015, 0.8324, 0.054], ["Ga", 0.0003, 0.333, 0.0533], ["N", 0.0, 0.5, 0.0666], ["N", 0.1667, 0.8333, 0.0666], ["N", 0.0, 0.0, 0.0666], ["N", 0.1667, 0.3333, 0.0666], ["N", 0.3333, 0.6667, 0.0666], ["N", 0.3333, 0.1667, 0.0666], ["N", 0.5, 0.5, 0.0666], ["N", 0.6667, 0.8333, 0.0666], ["N", 0.5, 0.0, 0.0666], ["N", 0.6667, 0.3333, 0.0666], ["N", 0.8333, 0.6667, 0.0666], ["N", 0.8333, 0.1667, 0.0666], ["Ga", 0.0, 0.5, 0.1069], ["Ga", 0.1667, 0.8333, 0.1069], ["Ga", 0.0, 0.0, 0.1069], ["Ga", 0.1667, 0.3333, 0.1069], ["Ga", 0.3333, 0.6667, 0.1069], ["Ga", 0.3333, 0.1667, 0.1069], ["Ga", 0.5, 0.5, 0.1069], ["Ga", 0.6667, 0.8333, 0.1069], ["Ga", 0.5, 0.0, 0.1069], ["Ga", 0.6667, 0.3333, 0.1069], ["Ga", 0.8333, 0.6667, 0.1069], ["Ga", 0.8333, 0.1667, 0.1069], ["N", 0.1667, 0.6667, 0.1201], ["N", 0.3333, 1.0, 0.1201], ["N", 0.1667, 0.1667, 0.1201], ["N", 0.3333, 0.5, 0.1201], ["N", 0.5, 0.8333, 0.1201], ["N", 0.5, 0.3333, 0.1201], ["N", 0.6667, 0.6667, 0.1201], ["N", 0.8333, 1.0, 0.1201], ["N", 0.6667, 0.1667, 0.1201], ["N", 0.8333, 0.5, 0.1201], ["N", 0.0, 0.8333, 0.1201], ["N", 1.0, 0.3333, 0.1201], ["Ga", 0.1667, 0.6667, 0.1604], ["Ga", 0.3333, 1.0, 0.1604], ["Ga", 0.1667, 0.1667, 0.1604], ["Ga", 0.3333, 0.5, 0.1604], ["Ga", 0.5, 0.8333, 0.1604], ["Ga", 0.5, 0.3333, 0.1604], ["Ga", 0.6667, 0.6667, 0.1604], ["Ga", 0.8333, 1.0, 0.1604], ["Ga", 0.6667, 0.1667, 0.1604], ["Ga", 0.8333, 0.5, 0.1604], ["Ga", 0.0, 0.8333, 0.1604], ["Ga", 1.0, 0.3333, 0.1604], ["N", 0.0, 0.5, 0.1736], ["N", 0.1667, 0.8333, 0.1736], ["N", 0.0, 0.0, 0.1736], ["N", 0.1667, 0.3333, 0.1736], ["N", 0.3333, 0.6667, 0.1736], ["N", 0.3333, 0.1667, 0.1736], ["N", 0.5, 0.5, 0.1736], ["N", 0.6667, 0.8333, 0.1736], ["N", 0.5, 0.0, 0.1736], ["N", 0.6667, 0.3333, 0.1736], ["N", 0.8333, 0.6667, 0.1736], ["N", 0.8333, 0.1667, 0.1736], ["Ga", 0.0, 0.5, 0.2139], ["Ga", 0.1667, 0.8333, 0.2139], ["Ga", 0.0, 0.0, 0.2139], ["Ga", 0.1667, 0.3333, 0.2139], ["Ga", 0.3333, 0.6667, 0.2139], ["Ga", 0.3333, 0.1667, 0.2139], ["Ga", 0.5, 0.5, 0.2139], ["Ga", 0.6667, 0.8333, 0.2139], ["Ga", 0.5, 0.0, 0.2139], ["Ga", 0.6667, 0.3333, 0.2139], ["Ga", 0.8333, 0.6667, 0.2139], ["Ga", 0.8333, 0.1667, 0.2139], ["N", 0.1667, 0.6667, 0.227], ["N", 0.3333, 1.0, 0.227], ["N", 0.1667, 0.1667, 0.227], ["N", 0.3333, 0.5, 0.227], ["N", 0.5, 0.8333, 0.227], ["N", 0.5, 0.3333, 0.227], ["N", 0.6667, 0.6667, 0.227], ["N", 0.8333, 1.0, 0.227], ["N", 0.6667, 0.1667, 0.227], ["N", 0.8333, 0.5, 0.227], ["N", 0.0, 0.8333, 0.227], ["N", 1.0, 0.3333, 0.227], ["H", 0.3333, 1.0, 0.248], ["H", 0.1667, 0.1667, 0.248], ["H", 0.3333, 0.5, 0.248], ["H", 0.5, 0.8333, 0.248], ["H", 0.6667, 0.6667, 0.248], ["H", 0.6667, 0.1667, 0.248], ["H", 0.8333, 0.5, 0.248], ["H", 0.0, 0.8333, 0.248], ["H", 1.0, 0.3333, 0.248], ["Ca", 0.0518, 0.1455, 0.8746], ["Ca", 0.565, 0.6403, 0.7], ["O", 0.789, 0.6521, 0.7273], ["O", 0.6861, 0.0977, 0.6844], ["O", 0.0149, 0.9807, 0.9432], ["O", 0.7147, 0.5958, 0.6742], ["O", 0.2225, 0.5556, 0.8434], ["O", 0.129, 0.2937, 0.7425], ["O", 0.5024, 0.3088, 0.8622], ["O", 0.7041, 0.0883, 0.8967], ["Ca", 0.0907, 0.6158, 0.9221], ["Si", 0.0549, 0.8373, 0.8669], ["O", 0.5911, 0.7288, 0.7534], ["Si", 0.8429, 0.3581, 0.9496], ["O", 0.1951, 0.9773, 0.8546], ["O", 0.3483, 0.1437, 0.8112], ["Si", 0.202, 0.4618, 0.8707], ["O", 0.4814, 0.9672, 0.9628], ["O", 0.6809, 0.3586, 0.6194], ["O", 0.0933, 0.7177, 0.8735], ["O", 0.9629, 0.7678, 0.6827], ["Ca", 0.8454, 0.8665, 0.748], ["O", 0.2797, 0.1379, 0.9615], ["O", 0.7218, 0.2468, 0.8522], ["O", 0.2553, 0.5569, 0.8981], ["O", 0.3026, 0.1256, 0.6176], ["O", 0.4096, 0.5168, 0.785], ["Si", 0.4651, 0.4366, 0.8677], ["O", 0.9188, 0.3476, 0.7475], ["O", 0.7627, 0.7762, 0.9228], ["O", 0.1979, 0.8199, 0.9621], ["Ca", 0.8715, 0.5242, 0.7567], ["O", 0.0163, 0.4867, 0.6122], ["O", 0.8425, 0.7887, 0.7929], ["Si", 0.1954, 0.0407, 0.8238], ["O", 0.0887, 0.9625, 0.7435], ["O", 0.359, 0.8336, 0.8213], ["Ca", 0.6699, 0.0051, 0.9359], ["O", 0.1165, 0.9, 0.8038], ["O", 0.1295, 0.26, 0.963], ["O", 0.3358, 0.6849, 0.9611], ["O", 0.7041, 0.358, 0.9619], ["Si", 0.7159, 0.1027, 0.8646], ["O", 0.1114, 0.1248, 0.826], ["O", 0.9983, 0.9069, 0.8907], ["O", 0.854, 0.1934, 0.6131], ["O", 0.6512, 0.8312, 0.6165], ["Si", 0.9856, 0.3358, 0.6253], ["O", 0.8766, 0.088, 0.7596], ["O", 0.5424, 0.5635, 0.9591], ["Ca", 0.2524, 0.6899, 0.7168], ["O", 0.6189, 0.3347, 0.8139], ["O", 0.8217, 0.6721, 0.6182], ["O", 0.2176, 0.8886, 0.7071], ["Ca", 0.5301, 0.9236, 0.7567], ["O", 0.9897, 0.4805, 0.9639], ["Si", 0.2272, 0.3828, 0.7158], ["Si", 0.5146, 0.8456, 0.6252], ["O", 0.935, 0.786, 0.8428], ["Si", 0.3413, 0.8311, 0.9497], ["Ca", 0.3437, 0.4561, 0.9271], ["Ca", 0.8353, 0.8422, 0.6479], ["O", 0.4987, 0.8504, 0.711], ["O", 0.3717, 0.7093, 0.6143], ["Ca", 0.8854, 0.0606, 0.8085], ["O", 0.7712, 0.4918, 0.8591], ["O", 0.6707, 0.8383, 0.9652], ["O", 0.4221, 0.5244, 0.6633], ["Ca", 0.2049, 0.7394, 0.7889], ["Si", 0.8306, 0.622, 0.6975], ["O", 0.8152, 0.6978, 0.9671], ["Si", 0.4289, 0.6097, 0.7585], ["Si", 0.9553, 0.7664, 0.8099], ["O", 0.9388, 0.3491, 0.6558], ["O", 0.5435, 0.0784, 0.7985], ["O", 0.8626, 0.4046, 0.9181], ["Si", 0.1661, 0.8734, 0.7402], ["O", 0.6194, 0.8973, 0.8033], ["O", 0.7192, 0.8701, 0.6847], ["Ca", 0.7417, 0.5144, 0.9058], ["Ca", 0.2439, 0.3836, 0.8154], ["O", 0.1715, 0.9673, 0.6592], ["O", 0.3402, 0.8293, 0.917], ["Si", 0.9387, 0.8414, 0.9221], ["Ca", 0.9686, 0.4867, 0.8479], ["Ca", 0.6762, 0.1778, 0.6413], ["O", 0.1587, 0.8393, 0.6133], ["O", 0.1337, 0.3376, 0.6203], ["Ca", 0.9162, 0.5585, 0.6444], ["O", 0.0316, 0.2978, 0.793], ["O", 0.2877, 0.3709, 0.8661], ["Ca", 0.3319, 0.7843, 0.87], ["O", 0.5044, 0.8571, 0.6582], ["O", 0.9527, 0.7059, 0.9224], ["Si", 0.1323, 0.831, 0.6786], ["O", 0.3122, 0.9321, 0.7563], ["O", 0.4924, 0.2466, 0.765], ["O", 0.8227, 0.2038, 0.9603], ["O", 0.337, 0.6875, 0.7597], ["Si", 0.9839, 0.2578, 0.7613], ["O", 0.1552, 0.7068, 0.668], ["O", 0.3756, 0.511, 0.7297], ["O", 0.5172, 0.489, 0.8986], ["Si", 0.6095, 0.9285, 0.6862], ["Ca", 0.8983, 0.3154, 0.7008], ["Si", 0.1553, 0.146, 0.9449], ["Ca", 0.6097, 0.6814, 0.8078], ["Si", 0.6503, 0.3455, 0.8473], ["O", 0.2639, 0.2765, 0.7004], ["Ca", 0.2887, 0.3008, 0.6496], ["O", 0.5306, 0.9913, 0.6133], ["O", 0.0402, 0.3448, 0.8708], ["Si", 0.5209, 0.946, 0.8188], ["Si", 0.5006, 0.2023, 0.7956], ["Si", 0.6907, 0.7116, 0.9533], ["O", 0.8369, 0.081, 0.8512], ["Ca", 0.2603, 0.5804, 0.653], ["O", 0.1587, 0.4598, 0.6989], ["O", 0.1919, 0.2144, 0.9151], ["O", 0.0259, 0.9882, 0.6176], ["O", 0.9637, 0.6271, 0.8026], ["Ca", 0.2925, 0.1774, 0.7419], ["O", 0.8677, 0.4992, 0.6969], ["O", 0.411, 0.4068, 0.6094], ["O", 0.5618, 0.9817, 0.8514], ["Ca", 0.5979, 0.5187, 0.6351], ["O", 0.5171, 0.544, 0.8427], ["O", 0.0793, 0.705, 0.7454], ["Si", 0.1664, 0.9775, 0.6257]]}, "structure_after_r2scan": {"lattice_angstrom": [[9.567, 5.524, 0.0], [-9.567, 5.524, 0.0], [0.0, 0.0, 48.578]], "sites_fractional": [["Ga", 0.0036, 0.501, 0.5744], ["Ga", 0.1678, 0.834, 0.5756], ["Ga", 0.0045, 0.9999, 0.5787], ["Ga", 0.1734, 0.3379, 0.5808], ["Ga", 0.3378, 0.6723, 0.5758], ["Ga", 0.3401, 0.1776, 0.5811], ["Ga", 0.4867, 0.4871, 0.5763], ["Ga", 0.6671, 0.8305, 0.577], ["Ga", 0.5031, 0.0034, 0.5758], ["Ga", 0.6717, 0.3386, 0.5805], ["Ga", 0.8331, 0.6676, 0.5801], ["Ga", 0.8355, 0.1668, 0.5751], ["N", 0.1704, 0.6696, 0.5636], ["N", 0.3361, 0.0051, 0.5649], ["N", 0.1696, 0.1705, 0.5665], ["N", 0.3282, 0.5022, 0.5638], ["N", 0.5052, 0.8371, 0.563], ["N", 0.5052, 0.3296, 0.5638], ["N", 0.6612, 0.6602, 0.5657], ["N", 0.8364, 0.9975, 0.5653], ["N", 0.6702, 0.1715, 0.5645], ["N", 0.8361, 0.5037, 0.5649], ["N", 0.9977, 0.8327, 0.5642], ["N", 0.0058, 0.3328, 0.5636], ["Ga", 0.1675, 0.6674, 0.5235], ["Ga", 0.3341, 0.0019, 0.5246], ["Ga", 0.1677, 0.1679, 0.5254], ["Ga", 0.3317, 0.4995, 0.524], ["Ga", 0.5009, 0.834, 0.5234], ["Ga", 0.5007, 0.3314, 0.5243], ["Ga", 0.666, 0.6651, 0.5248], ["Ga", 0.8342, 0.9993, 0.5244], ["Ga", 0.6668, 0.1685, 0.5243], ["Ga", 0.8322, 0.5003, 0.5247], ["Ga", 0.9986, 0.8327, 0.5243], ["Ga", 0.002, 0.3332, 0.5239], ["N", 0.0, 0.5, 0.5109], ["N", 0.1667, 0.8333, 0.5109], ["N", 0.0, 0.0, 0.5109], ["N", 0.1667, 0.3333, 0.5109], ["N", 0.3333, 0.6667, 0.5109], ["N", 0.3333, 0.1667, 0.5109], ["N", 0.5, 0.5, 0.5109], ["N", 0.6667, 0.8333, 0.5109], ["N", 0.5, 0.0, 0.5109], ["N", 0.6667, 0.3333, 0.5109], ["N", 0.8333, 0.6667, 0.5109], ["N", 0.8333, 0.1667, 0.5109], ["Ga", 0.0, 0.5, 0.4707], ["Ga", 0.1667, 0.8333, 0.4707], ["Ga", 0.0, 0.0, 0.4707], ["Ga", 0.1667, 0.3333, 0.4707], ["Ga", 0.3333, 0.6667, 0.4707], ["Ga", 0.3333, 0.1667, 0.4707], ["Ga", 0.5, 0.5, 0.4707], ["Ga", 0.6667, 0.8333, 0.4707], ["Ga", 0.5, 0.0, 0.4707], ["Ga", 0.6667, 0.3333, 0.4707], ["Ga", 0.8333, 0.6667, 0.4707], ["Ga", 0.8333, 0.1667, 0.4707], ["N", 0.1667, 0.6667, 0.4575], ["N", 0.3333, 1.0, 0.4575], ["N", 0.1667, 0.1667, 0.4575], ["N", 0.3333, 0.5, 0.4575], ["N", 0.5, 0.8333, 0.4575], ["N", 0.5, 0.3333, 0.4575], ["N", 0.6667, 0.6667, 0.4575], ["N", 0.8333, 1.0, 0.4575], ["N", 0.6667, 0.1667, 0.4575], ["N", 0.8333, 0.5, 0.4575], ["N", 0.0, 0.8333, 0.4575], ["N", 1.0, 0.3333, 0.4575], ["Ga", 0.1667, 0.6667, 0.4172], ["Ga", 0.3333, 1.0, 0.4172], ["Ga", 0.1667, 0.1667, 0.4172], ["Ga", 0.3333, 0.5, 0.4172], ["Ga", 0.5, 0.8333, 0.4172], ["Ga", 0.5, 0.3333, 0.4172], ["Ga", 0.6667, 0.6667, 0.4172], ["Ga", 0.8333, 1.0, 0.4172], ["Ga", 0.6667, 0.1667, 0.4172], ["Ga", 0.8333, 0.5, 0.4172], ["Ga", 0.0, 0.8333, 0.4172], ["Ga", 1.0, 0.3333, 0.4172], ["N", 0.0, 0.5, 0.404], ["N", 0.1667, 0.8333, 0.404], ["N", 0.0, 0.0, 0.404], ["N", 0.1667, 0.3333, 0.404], ["N", 0.3333, 0.6667, 0.404], ["N", 0.3333, 0.1667, 0.404], ["N", 0.5, 0.5, 0.404], ["N", 0.6667, 0.8333, 0.404], ["N", 0.5, 0.0, 0.404], ["N", 0.6667, 0.3333, 0.404], ["N", 0.8333, 0.6667, 0.404], ["N", 0.8333, 0.1667, 0.404], ["Ga", 0.0, 0.5, 0.3637], ["Ga", 0.1667, 0.8333, 0.3637], ["Ga", 0.0, 0.0, 0.3637], ["Ga", 0.1667, 0.3333, 0.3637], ["Ga", 0.3333, 0.6667, 0.3637], ["Ga", 0.3333, 0.1667, 0.3637], ["Ga", 0.5, 0.5, 0.3637], ["Ga", 0.6667, 0.8333, 0.3637], ["Ga", 0.5, 0.0, 0.3637], ["Ga", 0.6667, 0.3333, 0.3637], ["Ga", 0.8333, 0.6667, 0.3637], ["Ga", 0.8333, 0.1667, 0.3637], ["N", 0.1667, 0.6667, 0.3505], ["N", 0.3333, 1.0, 0.3505], ["N", 0.1667, 0.1667, 0.3505], ["N", 0.3333, 0.5, 0.3505], ["N", 0.5, 0.8333, 0.3505], ["N", 0.5, 0.3333, 0.3505], ["N", 0.6667, 0.6667, 0.3505], ["N", 0.8333, 1.0, 0.3505], ["N", 0.6667, 0.1667, 0.3505], ["N", 0.8333, 0.5, 0.3505], ["N", 0.0, 0.8333, 0.3505], ["N", 1.0, 0.3333, 0.3505], ["H", 0.3333, 1.0, 0.3296], ["H", 0.1667, 0.1667, 0.3296], ["H", 0.3333, 0.5, 0.3296], ["H", 0.5, 0.8333, 0.3296], ["H", 0.6667, 0.6667, 0.3296], ["H", 0.6667, 0.1667, 0.3296], ["H", 0.8333, 0.5, 0.3296], ["H", 0.0, 0.8333, 0.3296], ["H", 1.0, 0.3333, 0.3296], ["Ga", 0.0006, 0.5042, 0.0003], ["Ga", 0.1708, 0.838, 0.9981], ["Ga", 0.005, 0.017, 0.0023], ["Ga", 0.1552, 0.32, 0.0004], ["Ga", 0.3313, 0.6684, 0.998], ["Ga", 0.3294, 0.1677, 0.9986], ["Ga", 0.5062, 0.5106, 0.9972], ["Ga", 0.665, 0.8391, 0.0023], ["Ga", 0.4988, 0.0018, 0.0007], ["Ga", 0.6681, 0.3396, 0.9995], ["Ga", 0.835, 0.6738, 0.0024], ["Ga", 0.8337, 0.1753, 0.9976], ["N", 0.1668, 0.6694, 0.0129], ["N", 0.3342, 0.0054, 0.0129], ["N", 0.1729, 0.1703, 0.0164], ["N", 0.3292, 0.4966, 0.0094], ["N", 0.4963, 0.8329, 0.0139], ["N", 0.499, 0.3391, 0.0106], ["N", 0.6641, 0.6711, 0.0146], ["N", 0.8336, 0.0088, 0.0126], ["N", 0.6656, 0.1698, 0.0128], ["N", 0.835, 0.5063, 0.0139], ["N", 0.0062, 0.8449, 0.012], ["N", 0.9982, 0.3352, 0.0133], ["Ga", 0.1667, 0.667, 0.0529], ["Ga", 0.3332, 0.0009, 0.0529], ["Ga", 0.1683, 0.1672, 0.055], ["Ga", 0.333, 0.4996, 0.0519], ["Ga", 0.4986, 0.833, 0.0536], ["Ga", 0.4996, 0.3341, 0.0521], ["Ga", 0.6654, 0.6663, 0.054], ["Ga", 0.8334, 0.002, 0.0535], ["Ga", 0.6666, 0.167, 0.0529], ["Ga", 0.8337, 0.5004, 0.0536], ["Ga", 0.0022, 0.8352, 0.053], ["Ga", 0.9994, 0.3333, 0.0532], ["N", 0.0, 0.5, 0.0666], ["N", 0.1667, 0.8333, 0.0666], ["N", 0.0, 0.0, 0.0666], ["N", 0.1667, 0.3333, 0.0666], ["N", 0.3333, 0.6667, 0.0666], ["N", 0.3333, 0.1667, 0.0666], ["N", 0.5, 0.5, 0.0666], ["N", 0.6667, 0.8333, 0.0666], ["N", 0.5, 0.0, 0.0666], ["N", 0.6667, 0.3333, 0.0666], ["N", 0.8333, 0.6667, 0.0666], ["N", 0.8333, 0.1667, 0.0666], ["Ga", 0.0, 0.5, 0.1069], ["Ga", 0.1667, 0.8333, 0.1069], ["Ga", 0.0, 0.0, 0.1069], ["Ga", 0.1667, 0.3333, 0.1069], ["Ga", 0.3333, 0.6667, 0.1069], ["Ga", 0.3333, 0.1667, 0.1069], ["Ga", 0.5, 0.5, 0.1069], ["Ga", 0.6667, 0.8333, 0.1069], ["Ga", 0.5, 0.0, 0.1069], ["Ga", 0.6667, 0.3333, 0.1069], ["Ga", 0.8333, 0.6667, 0.1069], ["Ga", 0.8333, 0.1667, 0.1069], ["N", 0.1667, 0.6667, 0.1201], ["N", 0.3333, 1.0, 0.1201], ["N", 0.1667, 0.1667, 0.1201], ["N", 0.3333, 0.5, 0.1201], ["N", 0.5, 0.8333, 0.1201], ["N", 0.5, 0.3333, 0.1201], ["N", 0.6667, 0.6667, 0.1201], ["N", 0.8333, 1.0, 0.1201], ["N", 0.6667, 0.1667, 0.1201], ["N", 0.8333, 0.5, 0.1201], ["N", 0.0, 0.8333, 0.1201], ["N", 1.0, 0.3333, 0.1201], ["Ga", 0.1667, 0.6667, 0.1604], ["Ga", 0.3333, 1.0, 0.1604], ["Ga", 0.1667, 0.1667, 0.1604], ["Ga", 0.3333, 0.5, 0.1604], ["Ga", 0.5, 0.8333, 0.1604], ["Ga", 0.5, 0.3333, 0.1604], ["Ga", 0.6667, 0.6667, 0.1604], ["Ga", 0.8333, 1.0, 0.1604], ["Ga", 0.6667, 0.1667, 0.1604], ["Ga", 0.8333, 0.5, 0.1604], ["Ga", 0.0, 0.8333, 0.1604], ["Ga", 1.0, 0.3333, 0.1604], ["N", 0.0, 0.5, 0.1736], ["N", 0.1667, 0.8333, 0.1736], ["N", 0.0, 0.0, 0.1736], ["N", 0.1667, 0.3333, 0.1736], ["N", 0.3333, 0.6667, 0.1736], ["N", 0.3333, 0.1667, 0.1736], ["N", 0.5, 0.5, 0.1736], ["N", 0.6667, 0.8333, 0.1736], ["N", 0.5, 0.0, 0.1736], ["N", 0.6667, 0.3333, 0.1736], ["N", 0.8333, 0.6667, 0.1736], ["N", 0.8333, 0.1667, 0.1736], ["Ga", 0.0, 0.5, 0.2139], ["Ga", 0.1667, 0.8333, 0.2139], ["Ga", 0.0, 0.0, 0.2139], ["Ga", 0.1667, 0.3333, 0.2139], ["Ga", 0.3333, 0.6667, 0.2139], ["Ga", 0.3333, 0.1667, 0.2139], ["Ga", 0.5, 0.5, 0.2139], ["Ga", 0.6667, 0.8333, 0.2139], ["Ga", 0.5, 0.0, 0.2139], ["Ga", 0.6667, 0.3333, 0.2139], ["Ga", 0.8333, 0.6667, 0.2139], ["Ga", 0.8333, 0.1667, 0.2139], ["N", 0.1667, 0.6667, 0.227], ["N", 0.3333, 1.0, 0.227], ["N", 0.1667, 0.1667, 0.227], ["N", 0.3333, 0.5, 0.227], ["N", 0.5, 0.8333, 0.227], ["N", 0.5, 0.3333, 0.227], ["N", 0.6667, 0.6667, 0.227], ["N", 0.8333, 1.0, 0.227], ["N", 0.6667, 0.1667, 0.227], ["N", 0.8333, 0.5, 0.227], ["N", 0.0, 0.8333, 0.227], ["N", 1.0, 0.3333, 0.227], ["H", 0.3333, 1.0, 0.248], ["H", 0.1667, 0.1667, 0.248], ["H", 0.3333, 0.5, 0.248], ["H", 0.5, 0.8333, 0.248], ["H", 0.6667, 0.6667, 0.248], ["H", 0.6667, 0.1667, 0.248], ["H", 0.8333, 0.5, 0.248], ["H", 0.0, 0.8333, 0.248], ["H", 1.0, 0.3333, 0.248], ["Ca", 0.0138, 0.1599, 0.8806], ["Ca", 0.5683, 0.6231, 0.7006], ["O", 0.7857, 0.6461, 0.7263], ["O", 0.6865, 0.0819, 0.6834], ["O", 0.0209, 0.9725, 0.9409], ["O", 0.7115, 0.558, 0.6744], ["O", 0.1986, 0.5382, 0.8391], ["O", 0.1259, 0.2745, 0.7397], ["O", 0.481, 0.3022, 0.8624], ["O", 0.7621, 0.0751, 0.894], ["Ca", 0.0729, 0.5904, 0.9177], ["Si", 0.0549, 0.8333, 0.8661], ["O", 0.588, 0.7156, 0.7526], ["Si", 0.8308, 0.3543, 0.9497], ["O", 0.2027, 0.9634, 0.8538], ["O", 0.3537, 0.1312, 0.8104], ["Si", 0.1985, 0.4742, 0.8692], ["O", 0.482, 0.9693, 0.9634], ["O", 0.676, 0.3517, 0.6185], ["O", 0.0881, 0.7099, 0.8732], ["O", 0.9569, 0.7469, 0.6811], ["Ca", 0.8466, 0.8591, 0.7468], ["O", 0.2804, 0.1576, 0.962], ["O", 0.6865, 0.2293, 0.8614], ["O", 0.277, 0.5882, 0.8935], ["O", 0.3009, 0.1201, 0.6185], ["O", 0.4033, 0.5018, 0.7829], ["Si", 0.4492, 0.4337, 0.8666], ["O", 0.9263, 0.3393, 0.7467], ["O", 0.7631, 0.7713, 0.9216], ["O", 0.2014, 0.8295, 0.9612], ["Ca", 0.8743, 0.5115, 0.7544], ["O", 0.0118, 0.4831, 0.612], ["O", 0.8461, 0.7887, 0.7923], ["Si", 0.2007, 0.033, 0.8237], ["O", 0.0887, 0.9523, 0.7424], ["O", 0.3666, 0.832, 0.8219], ["Ca", 0.6579, 0.0047, 0.9333], ["O", 0.12, 0.8925, 0.8032], ["O", 0.0632, 0.1878, 0.9709], ["O", 0.332, 0.686, 0.9599], ["O", 0.6976, 0.362, 0.9626], ["Si", 0.7243, 0.1036, 0.8638], ["O", 0.1171, 0.116, 0.8261], ["O", 0.999, 0.9037, 0.8895], ["O", 0.8514, 0.1894, 0.6129], ["O", 0.6524, 0.832, 0.6161], ["Si", 0.9796, 0.3331, 0.6256], ["O", 0.873, 0.0758, 0.7578], ["O", 0.5436, 0.5696, 0.9583], ["Ca", 0.2462, 0.6684, 0.7169], ["O", 0.6212, 0.3213, 0.8169], ["O", 0.8164, 0.667, 0.6178], ["O", 0.2108, 0.8664, 0.7068], ["Ca", 0.5296, 0.9159, 0.7562], ["O", 0.9827, 0.4744, 0.9629], ["Si", 0.2285, 0.3671, 0.7142], ["Si", 0.5135, 0.8417, 0.625], ["O", 0.9361, 0.7828, 0.8419], ["Si", 0.3426, 0.836, 0.9491], ["Ca", 0.3508, 0.4806, 0.925], ["Ca", 0.8333, 0.838, 0.647], ["O", 0.4943, 0.8387, 0.7106], ["O", 0.3726, 0.7047, 0.6136], ["Ca", 0.8945, 0.0493, 0.8066], ["O", 0.7558, 0.4847, 0.8609], ["O", 0.675, 0.8452, 0.964], ["O", 0.4286, 0.5179, 0.6625], ["Ca", 0.2044, 0.7243, 0.791], ["Si", 0.8299, 0.6048, 0.6981], ["O", 0.8163, 0.7006, 0.9665], ["Si", 0.4244, 0.6015, 0.7575], ["Si", 0.9574, 0.7628, 0.809], ["O", 0.9213, 0.3429, 0.6552], ["O", 0.5556, 0.072, 0.7994], ["O", 0.8419, 0.3932, 0.918], ["Si", 0.1682, 0.865, 0.7403], ["O", 0.6221, 0.8833, 0.803], ["O", 0.7116, 0.8502, 0.6839], ["Ca", 0.7297, 0.5137, 0.9069], ["Ca", 0.2437, 0.3718, 0.8149], ["O", 0.1655, 0.9537, 0.6596], ["O", 0.3669, 0.8521, 0.9168], ["Si", 0.9394, 0.8347, 0.9206], ["Ca", 0.9575, 0.4907, 0.847], ["Ca", 0.6743, 0.1744, 0.6419], ["O", 0.1559, 0.8341, 0.6132], ["O", 0.1296, 0.3367, 0.6214], ["Ca", 0.9124, 0.5552, 0.6438], ["O", 0.0409, 0.2802, 0.7908], ["O", 0.2722, 0.3715, 0.867], ["Ca", 0.3346, 0.7995, 0.8702], ["O", 0.4982, 0.8433, 0.6579], ["O", 0.9496, 0.6972, 0.921], ["Si", 0.1281, 0.8145, 0.6781], ["O", 0.3194, 0.9412, 0.755], ["O", 0.5123, 0.2463, 0.7663], ["O", 0.8072, 0.1989, 0.9599], ["O", 0.3383, 0.6851, 0.7601], ["Si", 0.9866, 0.2438, 0.7596], ["O", 0.1525, 0.6928, 0.6666], ["O", 0.3644, 0.5107, 0.7279], ["O", 0.5117, 0.4965, 0.8965], ["Si", 0.6048, 0.9125, 0.6857], ["Ca", 0.899, 0.3006, 0.7005], ["Si", 0.1411, 0.1414, 0.9467], ["Ca", 0.6079, 0.6668, 0.8054], ["Si", 0.6335, 0.3351, 0.8506], ["O", 0.2838, 0.2712, 0.7007], ["Ca", 0.2865, 0.2949, 0.6508], ["O", 0.5283, 0.9878, 0.6136], ["O", 0.0379, 0.3779, 0.8782], ["Si", 0.5301, 0.937, 0.8191], ["Si", 0.5103, 0.194, 0.7968], ["Si", 0.6936, 0.7165, 0.9526], ["O", 0.8526, 0.129, 0.8444], ["Ca", 0.2675, 0.5763, 0.6523], ["O", 0.1547, 0.4319, 0.6949], ["O", 0.172, 0.2394, 0.9205], ["O", 0.0252, 0.9845, 0.6178], ["O", 0.9597, 0.6195, 0.8029], ["Ca", 0.308, 0.1625, 0.7436], ["O", 0.8787, 0.4925, 0.7029], ["O", 0.4036, 0.3961, 0.6085], ["O", 0.5758, 0.9699, 0.8519], ["Ca", 0.5946, 0.5048, 0.635], ["O", 0.4947, 0.529, 0.8398], ["O", 0.0877, 0.6989, 0.7475], ["Si", 0.1645, 0.9716, 0.6262]]}, "definitions": "The barrier for holes is the channel's valence edge less the insulator's, and that for electrons is the insulator's conduction edge less the channel's. By our own rule, the glass's valence edge passes over one filled level for every 20 anions, which in oxides usually puts it 0.2 to 0.7 eV under the highest, and with nitrogen can put it further. Its conduction edge passes over up to as many empty levels that are spread over fewer than ten atoms.", "run_times": ["r²SCAN and HSE06 on the channel's crystal (4 atoms): 11 s on 16 vCPUs (Intel Xeon).", "melt, quench and vibrations of the glass with PET-MAD, 6 runs (115 atoms): 2,171 to 2,565 s each on 4 vCPUs (AMD EPYC).", "r²SCAN relaxation of the glass in the DFT code, 6 runs (115 atoms): 167 to 772 s each on 16 vCPUs (AMD EPYC, Intel Xeon).", "levels of the glass in the DFT code, once with HSE06 and twice with dielectric-dependent PBE0, 6 runs (115 atoms): 275 to 864 s each on 16 vCPUs (AMD EPYC, Intel Xeon).", "melt and quench of the insulator on the channel with PET-MAD, 10 runs (297 atoms): 1,211 to 1,948 s each on 16 vCPUs (AMD EPYC).", "r²SCAN relaxation of the stack in the DFT code, 10 runs (387 atoms): 378 to 1,116 s each on 16 vCPUs (AMD EPYC, Intel Xeon)."]}